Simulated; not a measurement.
{"formula": "C4H14Cl2N2", "space_group": "P2_1/c", "property": "Bader charges", "method": {"name": "r²SCAN+rVV10, with Bader's analysis of the density", "program": "our DFT code", "known_error": "In our tests on over 100 crystals, our DFT code's and VASP's mean charges of an element differed by 0.01 e in the median, and by about 0.3 e at most, in perchlorates, where our DFT code's match a calculation with all the electrons."}, "notes": ["Sites are numbered by element in the order of the structure's list, and are given only where an element's atoms differ by 0.05 e or more.", "A Bader charge is not an oxidation state: in a salt it's usually smaller, and in an alloy it also counts how the atoms share the space.", "Our own script averages the atoms' charges, and gives any maximum of the density on a bond between two like atoms of a non-metal or metalloid to those atoms.", "The remaining notes are on the crystal's structure and ground state.", "In a crystal of molecules, the gap in r²SCAN+rVV10 was typically 35 to 45% narrower than by G₀W₀ in our tests."], "values": {"mean_charges_e": {"C": 0.15, "H": 0.23, "N": -1.14, "Cl": -0.78}, "charges_of_unlike_sites_e": {"C1": 0.28, "C2": 0.01, "H1": 0.48, "H2": 0.07, "H3": 0.02, "H4": 0.48, "H5": 0.07, "H6": 0.48, "H7": 0.03}, "mean_basin_volumes_Å3": {"C": 8.1, "H": 4.9, "N": 13.0, "Cl": 34.4}}, "structure": {"cell": {"a": 4.473, "b": 8.287, "c": 10.645, "beta": 92.77}, "sites": [["C", "4e", 0.0796, 0.2063, 0.076], ["C", "4e", 0.1009, 0.562, 0.4709], ["H", "4e", -0.0077, 0.5691, 0.8437], ["H", "4e", 0.1954, 0.2366, 0.4996], ["H", "4e", 0.2162, 0.5081, 0.3927], ["H", "4e", 0.2277, 0.7157, 0.7961], ["H", "4e", 0.2429, 0.1723, 0.151], ["H", "4e", 0.2729, 0.6301, 0.9398], ["H", "4e", 0.2724, 0.6025, 0.5407], ["N", "4e", 0.1185, 0.669, 0.8715], ["Cl", "4e", 0.3757, 0.6033, 0.1564]], "relaxed_in": "r²SCAN+rVV10", "starting_structure": "a measured one from the Crystallography Open Database"}, "ground_state": {"method": "r²SCAN+rVV10", "program": "our DFT code", "energy_above_hull_meV_per_atom": 64, "magnetic_order": "none"}, "run_times": {"this_property": ["Our DFT code, r²SCAN+rVV10 single point with Bader charges (44 atoms, 108 k-points): 13 s on 16 vCPUs (AMD EPYC)."]}}